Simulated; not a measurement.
{"material": "amorphous C₉₄H₆ at 2.896 g/cm³", "family": "covalent amorphous films", "design": {"base": "C", "second": "H", "second_percent": 6, "third": null, "third_percent": 0, "fourth": null, "fourth_percent": 0, "packing": 86}, "nominal_atomic_percent": {"C": 94.0, "H": 6.0}, "method": "One cell of this glass, which learned potentials quenched from the melt and DFT then relaxed. One cell's values scatter about the glass's. Springs hindered gas molecules from forming while it was hot, and where there is Si they also hinder any O from bonding to C or H. The density is an input. So fast a quench leaves far more dangling bonds than a real film has, and the composition may really crystallise or unmix. VASP then calculated the cells in r²SCAN+rVV10 at one k-point, without spin. A cell counts as relaxed if no force is over 0.15 eV/Å. A learned potential proposes how the ions follow a strain or a field, and directions in which it slides are pinned. That can leave one cell's modulus a fifth too high. The moduli are Voigt's averages, an upper bound. Neighbours are counted within 0.4 Å of the sum of their covalent radii but not across four-membered rings, and their means are over the atoms other than hydrogen. The mean bond length averages each kind of bond's median, and leaves out bonds to hydrogen. The formation energy is from the elements' crystals and molecules, whose runs had their own cutoff and k-meshes, with no correction. The electrons' responses are plain r²SCAN's. The spectrum is of independent electrons on a finer mesh, with the empty bands raised by HSE06's shift. The index is at 633 nm, from ε∞ in a finite field, with that spectrum's dispersion. A defect's absorption can pull a cell's index below √ε∞.", "check_against_measurements": {"summary": "Against measurements on deposited films, at their measured densities, this method's mean error, and its root-mean-square error in a change, were: Young's modulus 15% high and 31% (9 cases, and 4 with no value); index 31% high and 76% (10 cases, and 7 with no value); dielectric constant κ 4% low and 23% (13 cases, and 1 with no value). Over amorphous materials of all sorts, they were 1% high and 2% for 50 bond lengths, and 1% high and 13% for 53 coordination numbers. The index did no better than predicting no change. No formation energy or thermal conductivity was compared.", "properties": {"Young's modulus": {"bar": "missed, with an error in a change of 31%, against a bar of 22% and 143% for predicting no change", "least_change_taken_as_resolved": "37%"}, "dielectric constant κ": {"bar": "missed, with an error in a change of 23%, against a bar of 15% and 40% for predicting no change", "least_change_taken_as_resolved": "27%"}, "mean bond length": {"bar": "missed, with an error in a change of 2.7% among films, against a bar of 2% and 22% for predicting no change", "least_change_taken_as_resolved": "4%"}, "mean coordination number": {"bar": "missed, with an error in a change of 13% (15% among films), against a bar of 10% and 69% for predicting no change", "least_change_taken_as_resolved": "17%"}}, "failed": {"refractive index": "an error in a change of 76%, against a bar of 3.5% and 18% for predicting no change"}}, "atoms_in_the_cell": {"C": 96, "H": 6}, "density_g_per_cm3": 2.896, "youngs_modulus_gpa": 620.3, "mean_coordination": 3.688, "mean_bond_length_angstrom": 1.529, "formation_energy_ev_per_atom": 0.61, "pressure_gpa": 1.384, "bulk_modulus_gpa": 300.738, "shear_modulus_gpa": 268.242, "hse06_gap_between_levels_at_gamma_ev": 0.572, "failures": ["It gave no response to a field. Its gap in r²SCAN is under 0.25 eV, which is too narrow for a finite field."], "structure_from_the_learned_potential": {"cubic_cell_side_angstrom": 8.727, "positions_angstrom": {"C": [[3.023, 6.663, 4.498], [0.916, 7.01, 3.31], [3.732, 6.03, 5.73], [1.868, 2.62, 1.947], [3.138, 1.339, 8.034], [0.713, 6.454, 5.625], [5.958, 1.073, 2.277], [1.679, 6.833, 4.512], [1.793, 1.17, 8.136], [8.192, 2.18, 4.222], [5.891, 5.476, 4.493], [6.515, 8.036, 1.095], [4.41, 7.203, 6.345], [2.775, 3.289, 1.092], [8.264, 6.446, 3.445], [0.867, 2.427, 8.07], [6.193, 0.77, 0.814], [0.794, 1.904, 4.791], [7.74, 0.972, 5.123], [7.696, 3.767, 0.145], [2.237, 3.931, 6.129], [4.2, 3.65, 5.081], [7.05, 6.734, 0.277], [3.446, 5.25, 8.106], [6.524, 3.666, 1.2], [7.419, 3.451, 7.423], [0.889, 6.994, 0.868], [1.464, 7.409, 2.073], [5.17, 3.654, 0.505], [4.176, 0.373, 7.945], [6.463, 1.161, 5.924], [6.19, 2.598, 5.724], [5.859, 7.059, 4.208], [0.432, 4.485, 2.502], [5.344, 0.452, 5.39], [4.532, 1.26, 4.483], [3.128, 1.48, 5.184], [2.764, 8.012, 2.387], [4.844, 4.99, 5.568], [7.186, 3.336, 4.77], [7.066, 5.022, 6.738], [5.427, 7.229, 1.618], [1.422, 6.026, 7.014], [3.59, 6.975, 3.132], [8.112, 2.145, 2.736], [0.821, 4.931, 7.777], [7.806, 1.32, 0.621], [7.288, 7.619, 3.706], [4.99, 5.015, 8.415], [3.989, 7.701, 7.565], [5.602, 4.717, 6.943], [1.32, 8.584, 7.722], [1.638, 7.166, 8.223], [6.484, 4.976, 1.972], [7.158, 8.609, 2.448], [3.13, 6.804, 8.461], [5.284, 7.797, 5.414], [4.683, 0.516, 3.049], [5.457, 1.086, 8.261], [3.659, 2.682, 7.627], [6.597, 0.623, 7.319], [0.797, 4.585, 3.966], [0.184, 1.346, 6.033], [6.625, 2.519, 2.427], [5.982, 3.241, 7.041], [8.404, 5.136, 8.605], [5.102, 2.61, 8.08], [6.149, 3.259, 3.632], [0.412, 3.026, 1.99], [1.981, 1.617, 4.227], [1.51, 3.696, 7.552], [8.26, 0.802, 2.026], [7.791, 1.09, 7.951], [3.286, 4.001, 3.972], [5.827, 5.97, 0.926], [5.64, 4.624, 3.217], [7.989, 5.508, 2.266], [4.177, 4.191, 2.826], [8.66, 2.73, 0.584], [7.274, 4.876, 5.183], [2.363, 1.674, 2.832], [2.781, 3.811, 8.414], [3.278, 0.541, 2.509], [3.337, 2.883, 6.075], [0.563, 0.015, 6.608], [7.976, 8.312, 4.804], [4.065, 3.624, 1.564], [7.541, 5.995, 7.721], [0.025, 7.742, 5.762], [5.174, 2.644, 4.611], [8.353, 6.199, 0.96], [1.963, 4.153, 4.557], [8.436, 2.165, 7.193], [8.56, 5.505, 4.689], [2.787, 5.354, 6.662], [4.942, 7.547, 3.008]], "H": [[6.504, 8.265, 7.244], [2.968, 0.662, 5.875], [3.556, 6.037, 2.568], [0.546, 0.448, 2.036], [1.267, 4.919, 1.931], [3.425, 7.04, 0.747]]}}, "structure_relaxed_by_dft": {"cubic_cell_side_angstrom": 8.727, "positions_angstrom": {"C": [[3.035, 6.662, 4.502], [0.926, 6.988, 3.325], [3.754, 6.067, 5.74], [1.864, 2.613, 1.941], [3.167, 1.344, 8.076], [0.709, 6.493, 5.664], [5.986, 1.075, 2.256], [1.686, 6.877, 4.539], [1.794, 1.15, 8.106], [8.18, 2.143, 4.206], [5.906, 5.479, 4.499], [6.533, 8.034, 1.075], [4.447, 7.239, 6.381], [2.775, 3.294, 1.064], [8.261, 6.445, 3.46], [0.845, 2.416, 8.017], [6.276, 0.804, 0.794], [0.773, 1.82, 4.785], [7.698, 0.959, 5.113], [7.693, 3.736, 0.143], [2.233, 3.952, 6.102], [4.212, 3.687, 5.079], [7.08, 6.741, 0.28], [3.452, 5.257, 8.093], [6.522, 3.657, 1.2], [7.413, 3.44, 7.407], [0.916, 6.98, 0.866], [1.466, 7.389, 2.075], [5.161, 3.669, 0.501], [4.19, 0.404, 8.04], [6.4, 1.165, 5.927], [6.167, 2.608, 5.713], [5.867, 7.05, 4.204], [0.433, 4.486, 2.475], [5.357, 0.46, 5.287], [4.541, 1.276, 4.411], [3.123, 1.488, 5.158], [2.762, 7.993, 2.38], [4.858, 5.015, 5.577], [7.198, 3.327, 4.764], [7.086, 4.962, 6.728], [5.439, 7.237, 1.607], [1.431, 6.055, 7.026], [3.588, 6.963, 3.106], [8.115, 2.128, 2.71], [0.803, 4.947, 7.781], [7.852, 1.234, 0.597], [7.29, 7.608, 3.71], [4.997, 5.024, 8.407], [4.03, 7.719, 7.614], [5.603, 4.731, 6.944], [1.347, 8.599, 7.774], [1.688, 7.17, 8.21], [6.498, 4.982, 1.969], [7.171, 8.601, 2.457], [3.148, 6.792, 8.473], [5.31, 7.784, 5.379], [4.687, 0.514, 2.991], [5.483, 1.126, 8.269], [3.649, 2.69, 7.607], [6.541, 0.597, 7.304], [0.796, 4.594, 3.945], [0.125, 1.349, 6.027], [6.631, 2.52, 2.41], [5.961, 3.249, 7.036], [8.399, 5.102, 8.654], [5.092, 2.625, 8.081], [6.163, 3.268, 3.625], [0.404, 3.018, 1.985], [1.962, 1.568, 4.199], [1.494, 3.695, 7.508], [8.292, 0.766, 2.011], [7.883, 0.876, 7.819], [3.293, 4.089, 3.968], [5.851, 5.966, 0.899], [5.652, 4.626, 3.215], [7.991, 5.51, 2.27], [4.18, 4.234, 2.829], [8.645, 2.666, 0.557], [7.291, 4.865, 5.187], [2.337, 1.632, 2.778], [2.778, 3.806, 8.38], [3.276, 0.529, 2.459], [3.335, 2.901, 6.049], [0.201, 0.054, 6.908], [7.919, 8.278, 4.866], [4.041, 3.657, 1.555], [7.579, 5.934, 7.716], [8.593, 7.713, 5.904], [5.172, 2.669, 4.585], [8.357, 6.197, 0.958], [1.966, 4.159, 4.528], [8.381, 2.192, 7.161], [8.565, 5.507, 4.694], [2.801, 5.37, 6.658], [4.925, 7.559, 2.954]], "H": [[6.395, 8.246, 7.242], [2.963, 0.663, 5.853], [3.566, 6.018, 2.542], [0.572, 0.413, 2.108], [1.254, 4.923, 1.886], [3.426, 6.994, 0.77]]}}, "run_times": ["melt and quenches on learned NEPs in LAMMPS, and an anneal on PET-MAD-S 1.6, 6 runs (102 to 103 atoms): 7,779 to 8,349 s each on 4 vCPUs (AMD EPYC).", "r²SCAN+rVV10 relaxation in VASP, 6 runs (102 to 103 atoms): 269 to 588 s each on 16 vCPUs (AMD EPYC, Intel Xeon).", "a step, with no result, 4 runs: 28 to 49 s each on 16 vCPUs (AMD EPYC, Intel Xeon).", "r²SCAN+rVV10 elastic constants in VASP, 6 runs (102 to 103 atoms): 452 to 899 s each on 16 vCPUs (AMD EPYC).", "HSE06 levels in VASP, 4 runs (102 to 103 atoms): 66 to 415 s each on 16 vCPUs (AMD EPYC).", "r²SCAN optical spectrum in VASP, 4 runs (102 to 103 atoms): 176 to 374 s each on 16 vCPUs (AMD EPYC, Intel Xeon)."]}